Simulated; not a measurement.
{"formula": "BaWO4", "space_group": "I4_1/a", "property": "doping limits", "method": {"name": "r²SCAN supercells of the charged native defects, at one k-point, corrected for their size, and set against HSE06's band edges", "program": "VASP 6.6.1, with our DFT code for the band edges and the permittivity, and pydefect 0.10.1 for the correction", "known_error": "Where two crystals' limits differed by 0.75 eV or more, the one with the lower value had reached the higher measured carrier density in 26 of 26 p-type pairs, mostly against three oxides, and 36 of 47 n-type ones, and in wide gaps the limits can be too hopeful by 0.7 eV or more."}, "notes": ["The limits are from vacancies of Ba, W and O; the vacancy of a whole WO₄ ion; interstitial Ba, W and O; the antisites O on Ba, O on W, Ba on O, W on O and W on Ba. Net charges are in brackets, with any spin. With its electrons paired, each is taken at its usual charges, or, if it has none, at growing charges of both signs, up to one that is too great for it, and beyond 4 only as far as its ions' full charges lead. Unpaired electrons are tried where one of those states has a level for them. A listed state needn't be the defect's stable one anywhere in the gap, and at a high charge may include carriers that the host traps beside it. No molecular ion was calculated as an interstitial. The supercell has 60 atoms, and its images lie 10.9 Å apart. There, at one mean-value k-point, away from Γ, VASP relaxed 80 defect structures with PBEsol, and then, with r²SCAN, each defect's best at each charge that it held. A relaxation stops, often at its first step in the second functional, once it is predicted to gain under 4 meV more in the first or 8 meV in the second, and that gain is counted. One that runs out of steps may have up to 50 meV left. The size correction (after Kumagai and Oba) uses a static permittivity of 7.6 to 9.2 by axis.", "A limit is the Fermi level at which the first of these native defects costs nothing, and says nothing of whether a dopant dissolves or is shallow.", "The remaining notes are on the crystal's structure and ground state.", "In a wide-gap oxide of Ti, V, Nb, Ta, Mo or W, the gap in r²SCAN is typically 0 to 15% below the measured edge of absorption, by our tests."], "caution": "Some of these results are doubtful; see the notes after them.", "structure": {"origin_choice": 2, "cell": {"a": 5.644, "c": 12.683}, "sites": [["Ba", "4a", 0, 0.25, 0.125], ["W", "4b", 0, 0.25, 0.625], ["O", "16f", 0.125, 0.0197, 0.7036]], "relaxed_in": "r²SCAN", "starting_structure": "a calculated one from the Materials Project"}, "values": {"host_band_gap_eV": 6.32, "p_type_limit_above_valence_band_eV": 1.34, "n_type_limit_below_conduction_band_eV": 0.78, "growth_for_these_limits": "the best for each doping", "are_only_lower_bounds": true}, "ground_state": {"method": "r²SCAN", "program": "our DFT code", "energy_above_hull_meV_per_atom": 0, "magnetic_order": "none"}, "notes_on_the_results": {"notes": ["Aligned by the mean electrostatic potential, HSE06's valence-band top lies 0.71 eV below r²SCAN's, and its conduction-band bottom 0.42 eV above r²SCAN's, whose gap is 5.19 eV with the supercell's settings. These values leave out spin–orbit coupling, which narrows the ground state's gap by 0.05 eV. HSE06 can make a gap this wide too narrow, and both limits too hopeful. In our tests the limits were up to 0.7 eV too hopeful in main-group oxides and nitrides, and the gaps fell shortest in salts, while those of titanates and a tantalate were about right. The chemical potentials are bounded by the crystal's competing phases, calculated in our DFT code with r²SCAN at 0 K, and by O₂ at 1000 K and 1 bar, with free energies from CODATA and the NIST-JANAF tables. Any lower form of its own formula is ignored.", "p-type limit: 1.34 eV, counted from the valence-band top into the gap. With the Fermi level there, the WO₄ vacancy (2+) costs nothing. This is in the growth that favours p-type doping most, with chemical potentials, counted from the elements at 0 K, of −6.90 eV for Ba, −5.95 eV for W and −1.10 eV for O, in equilibrium with O₂ gas at 1000 K and 1 bar and solid WO₃ from the Materials Project.", "In that growth, with the Fermi level at the valence-band top, the formation energies, in the order in which the donors would pin it, are −2.67 eV for the WO₄ vacancy (2+), −2.49 eV for the O vacancy (2+), 0.99 eV for interstitial Ba (2+), 2.66 eV for W on O (4+), 5.32 eV for O on W (4+), 4.03 eV for O on W (3+, spin 3/2), 1.43 eV for the O vacancy (+, spin 1/2), 4.46 eV for W on O (3+, spin 1/2), 4.17 eV for Ba on O (2+), 4.48 eV for O on Ba (2+), 7.04 eV for W on O (2+), 7.30 eV for O on W (2+), 4.58 eV for O on Ba (+, spin 1/2), 5.28 eV for interstitial Ba (+, spin 1/2), 7.86 eV for O on W (+, spin 1/2), 8.91 eV for Ba on O (+, spin 1/2) and 10.87 eV for W on O (+, spin 1/2). Where a defect costs more at a greater charge, by these energies it never takes that charge with the Fermi level in the gap. For interstitial W (6+), O on Ba (4+), Ba on O (4+), Ba on O (3+), a lower form of W on O (4+), W on O (6+), W on O (8+), W on O (5+) and W on Ba (4+) there is only a rough estimate from PBEsol, by which each would pin the Fermi level later. Around the WO₄ vacancy (2+), its 8 nearest Ba (at first 3.99 to 4.24 Å away) move about 0.1 Å outwards, and its 4 nearest W (at first 4.24 Å away) move about 0.05 Å inwards, counted from where the ion's middle was.", "n-type limit: 0.78 eV, counted from the conduction-band bottom into the gap. With the Fermi level there, interstitial O (2−) costs nothing. This is in the growth that favours n-type doping most, with chemical potentials, counted from the elements at 0 K, of −2.72 eV for Ba, 0.00 eV for W and −3.63 eV for O, in equilibrium with elemental W and solid Ba₃W₂O₉ from the Materials Project.", "In that growth, with the Fermi level at the conduction-band bottom, the formation energies, in the order in which the acceptors would pin it, are −1.56 eV for interstitial O (2−), −0.88 eV for the Ba vacancy (2−), −1.28 eV for the W vacancy (6−), −0.64 eV for O on Ba (4−), 1.23 eV for the W vacancy (5−, spin 1/2), 1.27 eV for O on Ba (3−, spin 1/2), 3.58 eV for O on W (6−), 3.97 eV for O on W (5−, spin 1/2), 1.43 eV for interstitial O (−, spin 1/2), 5.81 eV for O on W (4−), 4.80 eV for W on O (2−), 4.84 eV for O on Ba (2−), 8.19 eV for O on W (3−, spin 1/2), 4.90 eV for the Ba vacancy (−, spin 1/2), 5.71 eV for W on O (−, spin 1/2), 11.92 eV for O on W (2−), 8.14 eV for O on Ba (−, spin 1/2) and 15.00 eV for O on W (−, spin 1/2). For O on Ba (5−), a lower form of O on W (2−), Ba on O (2−), Ba on O (4−) and W on O (4−) there is only a rough estimate from PBEsol, by which each would pin the Fermi level later. Interstitial O (2−) has 2 W at 2.03 to 2.08 Å and 1 Ba at 2.78 Å, and 2 O atoms have moved 0.8 to 0.9 Å away from it.", "The W vacancy (7−) and O on W (8−) are left out, since each doesn't hold that charge here, and gives electrons to the conduction band or to distant atoms. Whether a defect holds a charge was tested only in PBEsol or r²SCAN, so a state that is left out might be held with the Fermi level between r²SCAN's band edge and HSE06's. One of the runs for each of O on W (3+, spin 3/2) and O on Ba (4−) gave no usable energy, so a cheaper form may have been missed. A hole or an electron in a wide orbital that is made of a band's own states is taken to move with that band's edge from r²SCAN to HSE06. The formation energies above include that change, which is 0.71 eV for the Ba vacancy (−, spin 1/2).", "A self-trapped electron in the perfect crystal, which isn't counted here, costs nothing with the Fermi level 1.01 eV below the conduction-band bottom, so by this method it pins the Fermi level there first.", "The remaining notes are on the crystal's structure and ground state.", "The crystal's relaxation began in space group C2/c with 12 atoms in the primitive cell, and ended within 0.03 Å of the higher symmetry of space group I4_1/a."]}, "run_times": {"this_property": ["Our DFT code, r²SCAN single point, 2 runs (12 atoms): 8 s (45 k-points) and 17 s (180 k-points) on 4 vCPUs (AMD EPYC).", "Our DFT code, HSE06 single point with band energies (12 atoms, 32 k-points, bands at 6 k-points): 72 s on 16 vCPUs (AMD EPYC).", "Our DFT code, r²SCAN single point with band energies (12 atoms, 112 k-points, bands at 4 k-points): 10 s on 4 vCPUs (AMD EPYC).", "Our DFT code, r²SCAN DFPT Γ-point phonons, permittivity and Born charges with their ground state (12 atoms, 45 k-points, further k-points of its own for the field's response): 12 s on 16 vCPUs (AMD EPYC).", "pydefect, finite-size charge corrections, 114 runs: 2 to 3 s each on 4 vCPUs (AMD EPYC), summing to 4.5 min.", "Its runs, timed or not, include those on the perfect crystal, and any on an element, but not those behind its hull of competing phases."]}}